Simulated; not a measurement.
{"formula": "RbMgF3", "space_group": "P6_3/mmc", "property": "point defect", "of": {"defect": "F vacancy", "site": ["F", "6h", 0.5202, 0.0404, 0.25]}, "method": {"name": "DD-RSH-CAM supercell at one k-point, with the atoms held where r²SCAN left them after a search in PBEsol, and corrected for its size", "program": "VASP 6.6.1, with our DFT code for the band gap and the permittivities, and pydefect 0.10.1 for the correction", "known_error": "Seven anion vacancies' levels were 0.2 eV from measured ones on average."}, "notes": ["In our tests on seven alkali halides, DD-RSH-CAM's gap was within 0.45 eV of the measured one in five, and 0.8 and 1.3 eV too wide in the two fluorides. So this gap may be too wide, and levels may lie nearer one edge or both than is given.", "The remaining notes are on the crystal's structure and ground state.", "The gap of a halide in r²SCAN is typically 25 to 35% too narrow, by our tests."], "caution": "Some of these results are doubtful; see the notes after them.", "structure": {"cell": {"a": 5.827, "c": 14.191}, "sites": [["Rb", "2b", 0, 0, 0.25], ["Rb", "4f", "1/3", "2/3", 0.0977], ["Mg", "2a", 0, 0, 0], ["Mg", "4f", "1/3", "2/3", 0.6528], ["F", "6h", 0.5202, 0.0404, 0.25], ["F", "12k", 0.1659, 0.3318, 0.5797]], "relaxed_in": "r²SCAN", "starting_structure": "a calculated one from the Materials Project"}, "values": {"host_band_gap_eV": 13.6, "stable_charges": [1, 0, -1], "further_charges_may_be_stable": true, "transition_levels": [{"charges": "+1/0", "above_valence_band_eV": 10.36, "below_conduction_band_eV": 3.23}, {"charges": "0/-1", "above_valence_band_eV": 11.91, "below_conduction_band_eV": 1.69}]}, "ground_state": {"method": "r²SCAN", "program": "our DFT code", "energy_above_hull_meV_per_atom": 0, "magnetic_order": "none"}, "notes_on_the_results": {"notes": ["Charges from +1 to −1 were calculated, in a supercell of 90 atoms whose images lie 10.1 Å apart. There, at one mean-value k-point, away from Γ, VASP relaxed seven defect structures with PBEsol, and then, with r²SCAN, the best at each charge that the defect held. A relaxation stops, often at its first step in the second functional, once it is predicted to gain under 4 meV more in the first or 8 meV in the second, and that gain is counted. One that runs out of steps may have up to 50 meV left. The size correction (after Kumagai and Oba) uses a static permittivity of 5.6 to 6.0 by axis. Of two sites it is on the one that is lowest at a charge of +1, by 0.59 eV in PBEsol. Its other charges were started only there, and on another site its levels may differ.", "VASP then ran DD-RSH-CAM on three of the defect's structures and on the perfect cell, with the atoms held. Those are the states that were stable in r²SCAN or might become so, and the hybrid hasn't tested any other charge. The valence-band top is the perfect cell's highest level, moved by r²SCAN's step from its k-point to the true top, and the gap of 13.6 eV is DD-RSH-CAM's by our DFT code. DD-RSH-CAM's share of exact exchange falls from 100% at short range to 48% at long range, which is the inverse of the crystal's electronic permittivity, and is half way between at 0.3 Å.", "As the Fermi level rises through the gap, the defect's charge seems to go from +1 to 0, then −1. (+1/0) lies 10.36 eV above the valence-band top and 3.23 eV below the conduction-band bottom. (0/−1) lies 11.91 eV above the valence-band top and 1.69 eV below the conduction-band bottom.", "Counting from the valence-band top, the study from r²SCAN's energies, in HSE06's gap of 9.3 eV, has (+1/0) at 7.20 eV; (0/−1) at 8.81 eV. That puts (+1/0) 2.10 eV and (0/−1) 0.49 eV below HSE06's conduction-band bottom.", "At a charge of +1, its 2 nearest Mg (at first 2.02 Å away) move about 0.15 Å outwards. At a charge of 0, with one unpaired electron and 86% of the atoms' spin on four Rb, two Mg and two F, its 2 nearest Mg (at first 2.02 Å away) move about 0.05 Å outwards. At a charge of −1, its 2 nearest Mg (at first 2.02 Å away) move about 0.1 Å inwards.", "The study in r²SCAN has these doubts, which the hybrid hasn't tested. A separate search, for the crystal's doping limits, found this defect lower, with a formation energy at the valence-band top of 9.68 eV at a charge of −1, though perhaps on another site. So a stable charge or a level may be missing or wrong here.", "Another form of this crystal is 4 meV per atom lower, so this one may be unstable to a distortion that this supercell can't hold."]}, "run_times": {"this_property": ["Our DFT code, r²SCAN DFPT permittivity and Born charges with their ground state (30 atoms, 32 k-points, further k-points of its own for the field's response): 23 s on 16 vCPUs (Intel Xeon).", "Our DFT code, RPA@r²SCAN dielectric matrix at one q-point with its ground state (30 atoms, 4 k-points, 1,741 empty bands, 150 eV screening cutoff): 2.5 min on 16 vCPUs (Intel Xeon).", "Our DFT code, DD-RSH-CAM single point (30 atoms, 32 k-points): 2.2 min on 16 vCPUs (Intel Xeon).", "Our DFT code, r²SCAN single point (30 atoms, 32 k-points): 17 s on 4 vCPUs (AMD EPYC).", "Our DFT code, HSE06 single point (30 atoms, 32 k-points): 97 s on 16 vCPUs (AMD EPYC).", "Our DFT code, r²SCAN single point with band energies (30 atoms, 50 k-points, bands at 4 k-points): 20 s on 4 vCPUs (AMD EPYC).", "Our DFT code, r²SCAN DFPT Γ-point phonons, permittivity and Born charges with their ground state (30 atoms, 32 k-points, further k-points of its own for the field's response): 47 s on 16 vCPUs (AMD EPYC).", "pydefect, finite-size charge corrections, 8 runs: 2 to 4 s each on 4 vCPUs, summing to 20 s.", "Its runs, timed or not, include those on the perfect crystal, and the semilocal search for the defect's structures."]}}